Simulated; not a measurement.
{"formula": "FeAgZn4", "space_group": "P4/mmm", "property": "Bader charges", "method": {"name": "r²SCAN, with Bader's analysis of the density", "program": "our DFT code", "known_error": "In our tests on over 100 crystals, our DFT code's and VASP's mean charges of an element differed by 0.01 e in the median, and by about 0.3 e at most, in perchlorates, where our DFT code's match a calculation with all the electrons."}, "notes": ["Sites are numbered by element in the order of the structure's list, and are given only where an element's atoms differ by 0.05 e or more.", "A Bader charge is not an oxidation state: in a salt it's usually smaller, and in an alloy it also counts how the atoms share the space.", "Our own script averages the atoms' charges, and gives any maximum of the density on a bond between two like atoms of a non-metal or metalloid to those atoms.", "Electrons between the atoms, as in an electride, count as an atom's unless the density has a maximum there.", "The remaining notes are on the crystal's structure and ground state.", "r²SCAN puts the magnetic metals Cr, Fe and Co too low in energy beside many of their compounds, so one that has been made can seem unstable, most of all where that element is among its competing phases.", "r²SCAN can give a metal moments that are too large, or that the real one lacks, and can choose the wrong order."], "caution": "The crystal's structure or ground state is in some doubt; see the notes after the results.", "structure": {"cell": {"a": 2.726, "c": 11.372}, "sites": [["Fe", "1a", 0, 0, 0], ["Ag", "1d", 0.5, 0.5, 0.5], ["Zn", "2g", 0, 0, 0.3202], ["Zn", "2h", 0.5, 0.5, 0.1563]], "relaxed_in": "r²SCAN", "starting_structure": "a calculated one from the Alexandria database"}, "values": {"mean_charges_e": {"Fe": 0.16, "Ag": -0.2, "Zn": 0.01}, "charges_of_unlike_sites_e": {"Zn1": 0.1, "Zn2": -0.08}, "mean_basin_volumes_Å3": {"Fe": 12.8, "Ag": 16.8, "Zn": 13.7}}, "ground_state": {"method": "r²SCAN", "program": "our DFT code", "energy_above_hull_meV_per_atom": 41, "magnetic_order": "ferromagnetic", "kind_of_order_is_decided_in_this_method": false}, "notes_on_the_results": {"notes": ["The remaining notes are on the crystal's structure and ground state.", "The magnetic order is undecided, since the lowest states are too close to rank with confidence."]}, "run_times": {"this_property": ["Our DFT code, r²SCAN single point with Bader charges (6 atoms, 1,296 k-points, spin-polarised): 64 s on 4 vCPUs (AMD EPYC)."]}}